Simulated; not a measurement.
{"formula": "KRuH2Cl8", "space_group": "P-1", "property": "magnetic ordering temperature, exchange couplings and magnons", "method": {"name": "r²SCAN+rVV10 fit to collinear orders' energies, with a classical Monte Carlo", "program": "The DFT code and UppASD 6.0.2", "known_error": "On insulators in our tests, it came within a quarter of the measured ordering temperature for 8 of 17, and was mostly too high."}, "notes": ["The couplings are from the energies of collinear orders, with the relaxed crystal held. 14 runs were made, in cells of up to 24 atoms. The k-meshes have 18 to 27 points.", "The magnons are from linear spin-wave theory without anisotropy.", "The Curie–Weiss temperature is much rougher than an ordering temperature, and can have the wrong sign where couplings compete.", "A coupling's neighbours are the number of such pairs that an atom of its first site has, on average.", "With the same couplings, quantum spins S would have mean-field and Curie–Weiss temperatures (S + 1)/S times as large as these classical ones.", "The remaining notes are on the crystal's structure and ground state.", "Without a U, the gap in r²SCAN+rVV10 of a compound with moments on an open d shell can be several times too narrow.", "r²SCAN+rVV10 can choose the wrong magnetic order, or give one to a crystal that really has none."], "caution": "Some of these results are doubtful; see the notes after them.", "values": {"neel_temperature_K": 39, "mean_field_temperature_K": 65, "curie_weiss_temperature_K": -65, "model_keeps_the_order": true, "magnon_bandwidth_meV": 11, "fastest_magnon_speed_km_per_s": 8.4, "slowest_magnon_speed_km_per_s": 3.0, "mean_spins_with_what_they_induce_μB": {"Ru": 3.0}, "chief_couplings": [{"pair": "Ru–Ru", "distance_Å": 6.04, "neighbours": 2, "spins": "opposed", "J_meV": -5.45}, {"pair": "Ru–Ru", "distance_Å": 6.22, "neighbours": 2, "spins": "opposed", "J_meV": -2.43}, {"pair": "Ru–Ru", "distance_Å": 7.42, "neighbours": 2, "spins": "opposed", "J_meV": -0.5}]}, "structure": {"cell": {"a": 6.037, "b": 7.418, "c": 6.217, "alpha": 85.5, "beta": 98.32, "gamma": 102.09}, "sites": [["K", "1a", 0, 0, 0], ["Ru", "1e", 0.5, 0.5, 0], ["H", "2i", 0.3712, 0.8028, 0.5934], ["Cl", "2i", 0.2042, 0.8936, 0.5502], ["Cl", "2i", 0.1452, 0.438, 0.8028], ["Cl", "2i", 0.4303, 0.7706, 0.1082], ["Cl", "2i", 0.3515, 0.3396, 0.301]], "relaxed_in": "r²SCAN+rVV10", "starting_structure": "a calculated one from the Alexandria database"}, "ground_state": {"method": "r²SCAN+rVV10", "program": "dft", "energy_above_hull_meV_per_atom": 6, "magnetic_order": "antiferromagnetic"}, "notes_on_the_results": {"notes": ["They are fitted to E = −Σ J e·e over pairs of unit vectors, so a positive J favours parallel spins. There are 6 couplings, out to 9.3 Å, which take in those of longer bonds. Of the couplings, 3 are too small to tell from none, and taken as none. The fit has no separate term for one bond within that reach, at 9.27 Å, so its coupling is either missing or taken in by others. The fit misses the energies by 0.26 meV per spin, where those energies span 17 meV per spin. So large a misfit could hide weak couplings that matter, so the results are rough.", "All of one atom's couplings add up to: Ru +16.8 meV. In such a sum each counts as positive where it favours this order. In the model, parallel spins lie 17 meV per spin above this order, with the structure held.", "In the model this order is stable against every small turn, so no spiral, canting or other order lies lower.", "The remaining notes are on the crystal's structure and ground state.", "The crystal's relaxation moved far from the starting structure.", "The crystal's strongest bonds, judged by their lengths, formed layers before its relaxation, and now form a three-dimensional network.", "The ground state leaves out spin–orbit coupling, which is strong on Ru, and can change or remove the moments, and with them the order and any gap."]}, "run_times": {"this_property": ["r²SCAN+rVV10 single point, 14 runs (24 atoms, spin-polarised): from 8 s (18 k-points) to 18 s (3×3×3 k-mesh) on 16 vCPUs (Intel Xeon), summing to 3.0 min.", "UppASD, classical Heisenberg Monte Carlo temperature scan with the model's ground state and spin waves (2 spins and 6 couplings per cell, supercells of some thousands of spins): 20 s on 16 vCPUs (Intel Xeon).", "Together these used 53 vCPU-minutes."]}}